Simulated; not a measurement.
{"formula": "CrAgAu6", "space_group": "P4/mmm", "property": "magnetic moments under pressure", "method": {"name": "r²SCAN, from cells of slightly less and more volume with the shape and atoms relaxed, at 0 K", "program": "dft", "known_error": "In our tests of r²SCAN on three strongly magnetic metals, the net moment's fall with pressure was within 12% of the measured one in two of them, but three times too small in YFe₂, and in 29 crystals whose d ln m/d ln V was 1 or more, another meta-GGA found no magnetic order in half, and typically differed by a factor of two in the rest."}, "notes": ["The values leave out spin–orbit coupling.", "The remaining notes are on the crystal's structure and ground state.", "r²SCAN puts the magnetic metals Cr, Fe and Co too low in energy beside many of their compounds, so one that has been made can seem unstable, most of all where that element is among its competing phases.", "r²SCAN can give a metal moments that are too large, or that the real one lacks, and can choose the wrong order."], "structure": {"cell": {"a": 4.112, "c": 8.158}, "sites": [["Cr", "1a", 0, 0, 0], ["Ag", "1b", 0, 0, 0.5], ["Au", "1c", 0.5, 0.5, 0], ["Au", "1d", 0.5, 0.5, 0.5], ["Au", "4i", 0, 0.5, 0.246]], "relaxed_in": "r²SCAN", "starting_structure": "a calculated one from the Alexandria database"}, "values": {"log_moment_slope_with_log_volume": 0.06, "hydrostatic_bulk_modulus_GPa": 139}, "ground_state": {"method": "r²SCAN", "program": "dft", "energy_above_hull_meV_per_atom": 12, "magnetic_order": "ferromagnetic"}, "notes_on_the_results": {"notes": ["With 2% less and more volume (steps of 0.02 in ln V), and the shape and atoms relaxed, in the same magnetic order, the pressure changes by +2.94 and −2.62 GPa, which is a bulk modulus of 139 GPa. Each 1% of volume changes a by 0.35% and c by 0.31%.", "The integral of the spin density's size, which is 0.59 μB per atom, changes by −0.11% when squeezed and by +0.12% when stretched, so d ln m/d ln V is 0.06. The net moment changes by −0.005 and +0.006 μB per formula unit."]}, "run_times": {"this_property": ["r²SCAN relaxation in a fixed cell, 7 runs (8 atoms, 648 k-points, spin-polarised): from 10 s (1 step) to 17 s (3 steps) on 16 vCPUs (AMD EPYC), summing to 89 s."]}}